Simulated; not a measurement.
{"formula": "NdTeCl", "space_group": "P4/nmm", "property": "lattice thermal conductivity", "of": {"temperature_K": 300}, "method": {"name": "the phonons' Boltzmann equation with three-phonon, four-phonon and isotope scattering, and wave-like tunnelling between branches, on forces from r²SCAN+rVV10", "program": "Our DFT code, phono3py 4.13 and FourPhonon 1.3, with our own scripts for the force constants", "known_error": "In our test of r²SCAN near 300 K on 44 crystals that are bonded in three dimensions, it lay typically 13% above single crystals' measured values and 50% above polycrystals', and one in ten was off by a factor of 2."}, "notes": ["The crystal is taken as perfectly ordered, and any mixing of its elements on one kind of site, as in a solid solution, would usually lower the conductivity, and greatly if their masses differ widely.", "The conductivity is a mean over directions, for the perfect lattice as it is at 0 K, whether or not that survives to this temperature.", "The force constants were fitted to the forces in 108 randomly displaced supercells, with Born charges found by perturbation theory in our DFT code with r²SCAN.", "The strongest bonds set the cubic forces' share, which says little of a loosely held atom.", "The carriers' medians are weighted by the heat that each mode carries, and that of the free path needn't be the product of the other two. These medians follow whichever modes still carry the heat, so more scattering can raise them.", "Branches are counted from the lowest at each wavevector.", "The phonons' mesh has 2,025 wavevectors, and a listed mode's share of the heat is that of all its equivalent wavevectors together. The modes nearest Γ also stand for the longer waves that the mesh misses, so their shares, and those of the lowest frequencies, depend on the mesh.", "Tunnelling between branches is in the conductivity, and is left out of the shares of the heat and of the medians.", "The 4f levels of Nd, which scatter phonons and hold heat in a real crystal, are left out.", "Wavevectors q are in the reciprocal axes of the conventional cell.", "Our tests of these vibrations against measurement had no crystal with a partly filled 4f shell in the core.", "The values leave out spin–orbit coupling.", "The remaining notes are on the crystal's structure and ground state.", "Nd is calculated as trivalent, with its 4f electrons held in the core, so their moment and levels are left out. Its PAW file is pslibrary's, regenerated with an added f projector that was set by agreement with VASP.", "With spin–orbit coupling a gap in r²SCAN+rVV10 is usually too narrow, so it needn't be nearer the real one than the gap without.", "The ground state's values with spin–orbit coupling are our DFT code's without it, plus the changes that VASP finds in r²SCAN, since our DFT code can't add it with our PAW files that hold 4f electrons in the core."], "caution": "The crystal's structure or ground state is in some doubt; see the notes after the results.", "structure": {"origin_choice": 2, "cell": {"a": 4.453, "c": 8.188}, "sites": [["Nd", "2c", 0.25, 0.25, 0.2393], ["Te", "2c", 0.25, 0.25, 0.6357], ["Cl", "2a", 0.75, 0.25, 0]], "relaxed_in": "r²SCAN+rVV10", "starting_structure": "a calculated one from the Materials Project"}, "values": {"conductivity_W_per_m_K": 4.4, "conductivity_by_axis_W_per_m_K": {"a": 4.8, "b": 4.8, "c": 3.6}, "isotopically_pure_conductivity_W_per_m_K": 4.5, "conductivity_in_100_nm_grains_W_per_m_K": 3.5, "conductivity_by_axis_within_one_100_nm_grain_W_per_m_K": {"a": 3.9, "b": 3.9, "c": 2.6}, "frequency_below_which_heat_is_carried_in_100_nm_grains_cm-1": {"50%": 80, "90%": 198}, "percent_of_heat_by_the_lowest_three_branches_in_100_nm_grains": 44, "lattice_thermal_diffusivity_mm2_per_s": 3.0, "isochoric_heat_capacity_MJ_per_m3_K": 1.47, "heat_carriers": {"median_free_path_nm": 12, "median_speed_km_per_s": 2.2, "median_lifetime_ps": 7.0, "percent_of_heat_capacity_that_carries_half_the_heat": 5.4}, "frequency_below_which_heat_is_carried_cm-1": {"50%": 69, "90%": 189}, "percent_of_heat_by_frequency_cm-1": {"0 to 25": 15, "25 to 50": 20, "50 to 75": 20, "75 to 100": 14, "100 to 125": 8, "125 to 150": 5, "150 to 175": 5, "175 to 200": 5, "200 to 225": 4, "over 225": 4}, "percent_of_heat_by_branch": {"1": 20, "2": 14, "3": 19, "4": 6, "5": 9, "6": 2, "7 to 18": 31}, "modes_that_carry_the_most_heat": [{"branch": 3, "at": "q = (1/15, 0, 0)", "equivalent_wavevectors": 4, "frequency_cm-1": 20, "speed_km_per_s": 3.9, "lifetime_ps": 73, "percent_of_heat": 2.6}, {"branch": 3, "at": "q = (0, 0, 1/9)", "equivalent_wavevectors": 2, "frequency_cm-1": 20, "speed_km_per_s": 4.4, "lifetime_ps": 110, "percent_of_heat": 2.1}, {"branch": 3, "at": "q = (1/15, 0, 1/9)", "equivalent_wavevectors": 8, "frequency_cm-1": 28, "speed_km_per_s": 4.1, "lifetime_ps": 34, "percent_of_heat": 2.1}, {"branch": 1, "at": "q = (1/15, 0, 1/9)", "equivalent_wavevectors": 8, "frequency_cm-1": 15, "speed_km_per_s": 2.3, "lifetime_ps": 88, "percent_of_heat": 1.7}, {"branch": 1, "at": "q = (1/15, 0, 0)", "equivalent_wavevectors": 4, "frequency_cm-1": 11, "speed_km_per_s": 2.2, "lifetime_ps": 92, "percent_of_heat": 1.1}, {"branch": 3, "at": "q = (1/15, 0, 2/9)", "equivalent_wavevectors": 8, "frequency_cm-1": 44, "speed_km_per_s": 4.1, "lifetime_ps": 18, "percent_of_heat": 0.9}, {"branch": 1, "at": "q = (1/15, 1/15, 0)", "equivalent_wavevectors": 4, "frequency_cm-1": 13, "speed_km_per_s": 1.9, "lifetime_ps": 130, "percent_of_heat": 0.9}, {"branch": 2, "at": "q = (1/15, 0, 1/9)", "equivalent_wavevectors": 8, "frequency_cm-1": 17, "speed_km_per_s": 2.6, "lifetime_ps": 33, "percent_of_heat": 0.8}], "heat_capacity_weighted_anharmonic_linewidth_percent_of_frequency": 1.7, "cubic_forces_at_classical_thermal_displacements_percent_of_harmonic": 16, "four_phonon_percent_of_heat_carrying_phonons_scattering": 7, "tunnelling_percent_of_conductivity": 3}, "ground_state": {"method": "r²SCAN+rVV10", "program": "our DFT code", "energy_above_hull_meV_per_atom": 0, "magnetic_order_without_4f_moments": "none"}, "notes_on_the_results": {"notes": ["The conductivity would be 9% higher without four-phonon scattering, and 2% lower in the relaxation-time approximation.", "Our own correction for the longest sound waves, which phono3py's mesh samples poorly, gives 6% of the conductivity.", "The grains' walls are taken to scatter every phonon. The conductivity in grains includes 0.13 W/(m K) of tunnelling, which was calculated again with the walls' scattering added to the modes' widths. The values by axis within one grain include tunnelling.", "By the fitted force constants, the lowest optical mode at Γ is 67 cm⁻¹, moving the atoms mostly perpendicular to c, with 69% of its kinetic energy on Nd and 31% on Te; and the lowest mode of the waves that double the cell, at Z, is 40 cm⁻¹, moving the atoms mostly perpendicular to c, with 60% of its kinetic energy on Te and 39% on Nd. A mode can be low because its atoms are heavy, so these shares needn't show which atom is held most loosely.", "A separate calculation of its harmonic spectrum, by frozen waves, found no imaginary mode at its own wavevectors.", "The remaining notes are on the crystal's structure and ground state.", "The ground state's band edges weren't searched for again with spin–orbit coupling, so its gap with that may be too wide.", "At its size, the gap in r²SCAN+rVV10 is typically 20 to 40% too narrow, by our tests, and can be under half the real one."]}, "run_times": {"this_property": ["Drawing of randomly displaced supercells: 1 s on 4 vCPUs (AMD EPYC).", "Our DFT code, r²SCAN+rVV10 single point, 70 runs: from 8 s (24 atoms, 12 k-points) to 23 s (30 atoms, 3×3×3 k-mesh) on 16 vCPUs (AMD EPYC), summing to 13 min.", "Our DFT code, r²SCAN+rVV10 single point, 42 runs: from 13 s (18 atoms, 12 k-points) to 24 s (24 atoms, 2×2×2 k-mesh) on 4 vCPUs (AMD EPYC), summing to 13 min.", "Our DFT code, r²SCAN DFPT permittivity and Born charges with their ground state (6 atoms, 216 k-points, 288-point k-mesh for the field's response in a reduced basis, 1,440-point k-mesh for the sum of the electric susceptibility): 92 s on 16 vCPUs (AMD EPYC).", "phono3py and FourPhonon, phonon Boltzmann transport with three-phonon scattering and randomly sampled four-phonon processes, after a fit of force constants to given forces (6 atoms, 2,025 three-phonon q-points): 3.6 min on 16 vCPUs (AMD EPYC).", "Together these used 5.8 vCPU-hours."]}}